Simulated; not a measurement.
{"formula": "La2SiO5", "space_group": "C2/c", "property": "point defect", "of": {"defect": "C on O's site", "site": ["O", "8f", 0.2047, 0.4439, 0.4344]}, "method": {"name": "r²SCAN supercell at one k-point, searched from several starting structures in PBEsol, corrected for its size, and set against HSE06's band edges", "program": "VASP 6.6.1, with our DFT code for the band edges and the permittivity, and pydefect 0.10.1 for the correction", "known_error": "Twenty-four acceptors' levels were 0.26 eV from measured ones on average, and mostly too deep; formation energies were 0.5 eV off for Schottky and Frenkel pairs, nearly all in halides, and a like calculation of neutral oxygen vacancies was 0.8 eV off."}, "notes": ["The remaining notes are on the crystal's structure and ground state.", "The gap in r²SCAN is typically 20 to 30% too narrow, by our tests."], "caution": "Some of these results are doubtful; see the notes after them.", "values": {"stable_charges": null, "transition_levels": null, "formation_energy_with_fermi_level_at_valence_band_top_eV": null, "formation_energy_with_fermi_level_in_mid_gap_eV": null}, "structure": {"cell": {"a": 11.433, "b": 11.853, "c": 11.655, "beta": 98.8}, "sites": [["La", "8f", 0.0253, 0.1383, 0.4294], ["La", "8f", 0.1411, 0.3571, 0.9302], ["La", "8f", 0.1915, 0.3327, 0.2575], ["Si", "4e", 0, 0.8725, 0.25], ["Si", "8f", 0.1683, 0.4023, 0.5595], ["O", "4e", 0, 0.248, 0.25], ["O", "8f", 0.0217, 0.0514, 0.637], ["O", "8f", 0.0595, 0.3123, 0.5389], ["O", "8f", 0.1155, 0.2077, 0.7898], ["O", "8f", 0.1293, 0.4818, 0.1197], ["O", "8f", 0.1659, 0.22, 0.0767], ["O", "8f", 0.2047, 0.4439, 0.4344], ["O", "8f", 0.2159, 0.1567, 0.3661]], "relaxed_in": "r²SCAN", "starting_structure": "a calculated one from the Materials Project"}, "ground_state": {"method": "r²SCAN", "program": "our DFT code", "energy_above_hull_meV_per_atom": 76, "magnetic_order": "none"}, "notes_on_the_results": {"notes": ["Charges from +4 to −2 were calculated, in a supercell of 96 atoms whose images lie 11.4 Å apart. There, at one mean-value k-point, away from Γ, VASP relaxed 26 defect structures with PBEsol, and then, with r²SCAN, the best at each charge that the defect held. A relaxation stops, often at its first step in the second functional, once it is predicted to gain under 4 meV more in the first or 8 meV in the second, and that gain is counted. One that runs out of steps may have up to 50 meV left. The size correction (after Kumagai and Oba) uses a static permittivity of 11.6 to 15.0 by axis. Of three sites it is on the one that is lowest at a charge of −2, by 0.26 and 0.82 eV in PBEsol. Its other charges were started only there, and on another site its levels may differ. Of the eight sites that O has, only three were calculated.", "The band edges are HSE06's, by our DFT code, 5.6 eV apart. Aligned by the mean electrostatic potential, HSE06's valence-band top lies 0.71 eV below r²SCAN's, and its conduction-band bottom 0.34 eV above r²SCAN's, whose gap is 4.51 eV with the supercell's settings. Unless it is said below, a deep level stays put while those edges move, so its depth changes by that edge's shift.", "The defect's levels aren't settled, since at a charge of +4 and +1 a run didn't finish or didn't settle.", "The study goes on without counting those runs of the defect, so none of the numbers below is settled. As the Fermi level rises through the gap, the defect's charge goes from +4 to +3, then +2, then 0, then −1, then −2. (+4/+3) lies 0.64 eV above the valence-band top and 4.92 eV below the conduction-band bottom. (+3/+2) lies 1.62 eV above the valence-band top and 3.95 eV below the conduction-band bottom. (+2/0) lies 2.53 eV above the valence-band top and 3.03 eV below the conduction-band bottom. It takes more than one electron at once, but there the charge +1 lies 0.08 eV higher, so near that a negative U isn't shown. (0/−1) lies 3.12 eV above the valence-band top and 2.45 eV below the conduction-band bottom. (−1/−2) lies 3.87 eV above the valence-band top and 1.70 eV below the conduction-band bottom.", "At a charge of −2, it has 1 Si at 1.79 Å and 3 La at 2.46 to 2.64 Å, where O had 1 Si at 1.65 Å and 2 La at 2.43 to 2.47 Å, and lies 0.5 Å off the site. At a charge of −1, with one unpaired electron and 63% of the atoms' spin on one C, it has 1 Si at 1.83 Å and 2 La at 2.46 to 2.54 Å, where O had 1 Si at 1.65 Å and 2 La at 2.43 to 2.47 Å, and lies 0.4 Å off the site. At a charge of 0, with two unpaired electrons and 69% of the atoms' spin on one C, it has 1 Si at 1.87 Å and 2 La at 2.59 Å, where O had 1 Si at 1.65 Å and 2 La at 2.43 to 2.47 Å, and lies 0.3 Å off the site. At a charge of +2, it has 1 O at 1.28 Å and 1 La at 2.61 Å, where O had 1 Si at 1.65 Å and 2 La at 2.43 to 2.47 Å (of which 1 La is now 2.92 Å away and 1 Si is now 1.91 Å away), and lies 0.5 Å off the site, and one Si atom has moved 1.1 Å off its site. At a charge of +3, with one unpaired electron and 72% of the atoms' spin on one C and one O, it has 1 O at 1.20 Å, where O had 1 Si at 1.65 Å and 2 La at 2.43 to 2.47 Å (of which 2 La are now 2.87 to 3.11 Å away and 1 Si is now 1.96 Å away), and lies 0.6 Å off the site, and one Si atom has moved 1.3 Å off its site.", "Formation energy, not settled: 4.08 eV with the Fermi level in mid-gap (−3.25 eV at the valence-band top and −0.07 eV at the conduction-band bottom), under the conditions of growth that favour the defect most, with chemical potentials, counted from the elements at 0 K, of 0.00 eV for C and −4.62 eV for O, in equilibrium with elemental C, solid La₄SiO₈ (structure by analogy), solid La₂Si₂O₇ from the Materials Project and solid SiC from the Materials Project. Where the energy is below zero, the defect would form until it had moved the Fermi level. These energies put the crystal 42 meV per atom above its competing phases of other formulas, so it is taken as level with them, which narrows the chemical potentials' range or fixes them.", "At a charge of +2 the defect can capture an electron from the conduction-band bottom, which frees 2.95 eV. Its luminescence isn't settled, since its levels aren't, so these numbers are only for information. The atoms then move, by 8.8 amu^½ Å in mass-weighted distance, and give 1.43 eV to phonons, so the emission peaks at 1.53 eV. Of that relaxation, 0.35 eV is the correction for the cell's size, mostly for the ions' polarisation beyond it. The motion and its forces are only those within the cell. By the forces that set off that motion, the phonons' mean energy is 85 meV, and so the Huang–Rhys factor is 17. That makes the band 0.82 eV wide at half its height in the cold, and 0.85 eV at 300 K. The two states' parabolas cross 0.41 eV up, which is the classical barrier to capture without light. Any error in HSE06's gap passes into these energies. This capture is at the level (+2/+1), 2.61 eV above the valence-band top and 2.95 eV below the conduction-band bottom. That isn't among the levels above, since the state at a charge of +1 misses being stable by 0.08 eV where it comes nearest. In that state, with one unpaired electron and 82% of the atoms' spin on one C and one O, it has 1 O at 1.40 Å, 1 Si at 1.84 Å and 1 La at 2.55 Å, where O had 1 Si at 1.65 Å and 2 La at 2.43 to 2.47 Å (of which 1 La is now 2.73 Å away), and lies 0.5 Å off the site, and 3 O atoms have moved 1.0 to 1.2 Å off their sites.", "At a charge of +4 and +1 at least one starting structure didn't settle, or rearranged the whole cell, and is left out. Much of the conduction-band bottom lies on La, whose 4f levels r²SCAN misplaces, so the defect's levels are less sure than usual.", "No charge more positive than +4 was calculated, though it may reach one, so a level may be missing, and the formation energy too high. Each charge's spin was chosen at a k-point that splits degenerate levels, and in PBEsol unless another came close there, so a higher one may be the true one. Only the nearest neighbours are listed, so longer bonds may be left out.", "The remaining notes are on the crystal's structure and ground state.", "The crystal lies 76 meV per atom above another structure of this formula, one from the Materials Project in space group P2_1/c."]}, "run_times": {"this_property": ["Our DFT code, r²SCAN single point (48 atoms, 16 k-points): 11 s on 16 vCPUs (AMD EPYC).", "Our DFT code, HSE06 single point (48 atoms, 8 k-points): 3.7 min on 32 vCPUs (AMD EPYC).", "Our DFT code, r²SCAN single point with band energies (48 atoms, 30 k-points, bands at 4 k-points): 18 s on 16 vCPUs (AMD EPYC).", "Our DFT code, r²SCAN DFPT Γ-point phonons, permittivity and Born charges with their ground state (48 atoms, 16 k-points, further k-points of its own for the field's response): 2.8 min on 16 vCPUs (AMD EPYC).", "pydefect, finite-size charge corrections, 25 runs: 2 to 3 s each on 4 vCPUs (AMD EPYC), summing to 65 s.", "Its runs, timed or not, include those on the perfect crystal, and any on an element, but not those behind its hull of competing phases."]}}